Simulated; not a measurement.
{"formula": "Nb3Ni20B6", "space_group": "Fm-3m", "property": "relaxed structure and formation energy", "method": {"name": "r²SCAN", "program": "dft", "known_error": "On alloys and other crystals with few anions or none in our tests, it missed measured formation enthalpies by 0.05 eV per atom and volumes by 1.5% on average. Its competing phases and elements may have used any of our builds. Put on one zero, their energies agreed within 0.13 meV per atom in nine of ten, but about one magnetic run in fifty ended in another state."}, "notes": ["A learned potential took the relaxation's first steps, and DFT finished it. No distortion of lower symmetry was looked for, except any that an order of spins or orbitals brings, so the crystal may be unstable against one.", "The hull is built from a list of measured and predicted phases of these elements, in the same method. Most of those were relaxed by a learned potential and then loosely by DFT, which in a few left the potential's cell as it was.", "In our tests the cohesive energies of 22 transition metals missed by 0.4 eV per atom on average, and a compound carries its elements' errors in proportion.", "The states at the Fermi level are averaged over about 0.1 eV.", "A label such as Nb1 counts that element's sites, in the structure's order.", "The formation energy is relative to bcc Nb, ferromagnetic fcc Ni and α-rhombohedral B.", "Our list of phases has no other structure of this formula, so none was compared.", "The relaxed crystal is itself among the listed phases, one from the Materials Project."], "values": {"formation_energy_eV_per_atom": -0.358, "energy_above_hull_meV_per_atom": 0, "cohesive_energy_eV_per_atom": 5.51, "band_gap_eV": 0.0, "states_at_fermi_level_per_eV_per_atom": 0.67, "unenhanced_sommerfeld_coefficient_mJ_per_K2_per_mol_of_atoms": 1.58, "density_g_per_cm3": 8.7, "volume_Å3_per_atom": 9.98, "magnetic_order": "none", "dimensions_of_bonding": 3, "is_polar": false, "nearest_neighbours_Å": {"Ni–B": 2.06, "Nb–Ni": 2.44}, "neighbours": {"Nb1": "12 Ni at 2.55 Å and 6 B at 2.80 Å", "Nb2": "16 Ni (4 at 2.44 and 12 at 2.87 Å)", "Ni1": "3 B at 2.11 Å, 9 Ni (3 at 2.43 and 6 at 2.61 Å) and 1 Nb at 2.44 Å", "Ni2": "2 B at 2.06 Å (148° apart), 9 Ni (1 at 2.32, 4 at 2.55 and 4 at 2.61 Å) and 3 Nb (1 at 2.55 and 2 at 2.87 Å)", "B": "8 Ni (4 at 2.06 and 4 at 2.11 Å) and 1 Nb at 2.80 Å"}, "lowest_mixture_of_other_formulas": [{"formula": "Nb5Ni41B12", "space_group": "R-3m", "share_of_atoms": 0.92, "formation_energy_eV_per_atom": -0.334, "structure_is_from": "the Materials Project"}, {"formula": "NbNiB", "space_group": "Pnma", "share_of_atoms": 0.05, "formation_energy_eV_per_atom": -0.622, "structure_is_from": "our own calculations"}, {"formula": "NbNi3", "space_group": "Pmmn", "share_of_atoms": 0.03, "formation_energy_eV_per_atom": -0.281, "structure_is_from": "the Materials Project"}], "energy_above_that_mixture_meV_per_atom": -11}, "structure": {"cell": {"a": 10.501}, "sites": [["Nb", "4a", 0, 0, 0], ["Nb", "8c", 0.25, 0.25, 0.25], ["Ni", "32f", 0.3843, 0.3843, 0.3843], ["Ni", "48h", 0, 0.1718, 0.1718], ["B", "24e", 0.2669, 0, 0]], "relaxed_in": "r²SCAN", "before_relaxation": {"source": "a calculated one from the Materials Project", "space_group": "Fm-3m", "cell": {"a": 10.514}, "sites": [["Nb", "4a", 0, 0, 0], ["Nb", "8c", 0.25, 0.25, 0.25], ["Ni", "32f", 0.3846, 0.3846, 0.3846], ["Ni", "48h", 0, 0.172, 0.172], ["B", "24e", 0.2672, 0, 0]]}}, "notes_on_the_results": {"notes": ["No lower state came from starting with parallel or opposed spins."]}, "run_times": {"relaxation_and_ground_state": ["The learned potential PET-OMat, first guess at the structure, which DFT may not use (29 atoms): 10 s on 4 vCPUs (AMD EPYC).", "r²SCAN single point, 8 runs (29 atoms): from 13 s (5×5×5 k-mesh, light settings) to 35 s (5×5×5 k-mesh, spin-polarised, light settings) on 4 vCPUs, summing to 2.8 min.", "r²SCAN single point, 4 runs (spin-polarised, light settings): from 10 s (29 atoms, 5×5×5 k-mesh) to 46 s (58 atoms, 64 k-points) on 16 vCPUs (AMD EPYC), summing to 1.9 min.", "r²SCAN single point (29 atoms, 5×5×5 k-mesh, spin-polarised, light settings): 4 s on one H100 GPU.", "r²SCAN relaxation (29 atoms, 5×5×5 k-mesh, 4 steps): 25 s on 4 vCPUs (Intel Xeon 6975P-C).", "r²SCAN single point with band energies (29 atoms, 6×6×6 k-mesh, bands at 47 k-points): 51 s on 4 vCPUs (Intel Xeon Platinum 8488C).", "Together these used 48 vCPU-minutes and 4 s of an H100."]}}